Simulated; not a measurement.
{"step": "CH3CH(CH3)OH* → CH3CH(CH3)O* + H*", "covered_by": "I*, 6 in the cell, or 5.3 a nm²", "face": "Mo(110)", "about": "Part of a network of reactions for the thermal atomic layer deposition of Mo on itself. The slab was cut from the crystal at rev-vdW-DF2's lattice (a = 3.149 Å), and is 6.7 Å thick, with its lowest 50% of atoms held. In rev-vdW-DF2's tests of this slab with Cl, CO and an adatom, a finer k-mesh than the energies' moved an energy of adsorption by up to 0.03 eV (1.5%), a wider cell (where the site was the same) by 0.02 eV (0.8%), and more held layers by 0.02 eV (0.9%), where the percentages are of those energies' mean size. ", "method": "Plane-wave PAW DFT in our DFT code. rev-vdW-DF2 made the structures and vibrations, from starts that learned potentials proposed, and r²SCAN+rVV10, optB88-vdW and RPBE are single points on those structures. optB88-vdW is close kin to rev-vdW-DF2, so their agreement shows little. RPBE has no dispersion, so it binds large fragments too weakly, to the slab and to each other. A star marks what is adsorbed. Energies are electronic, with no zero-point energy unless they say so. PET-MAD ran with D3 dispersion. The slab is Mo64, with its lowest 32 atoms held, in a cell of 1.12 nm² by 25 Å, with a dipole correction. Its k-mesh is 2×2 shifted for structures and 3×3 for energies, which are extrapolated from a Gaussian smearing of 0.2 eV. Each energy had a search for lower electronic states. rev-vdW-DF2's also tested for a magnet, and the other methods have spin only where it found one. In a bond or a structure the slab's atoms are marked (s) and the layer's (l), and z is from the slab's highest atom under the layer alone. Atoms count as bonded within 1.22 times the sum of their covalent radii plus 0.1 Å, and hollows of different stacking aren't told apart. Wavenumbers are with the slab held still, so by the reduced mass the stretch of a bond to one of its atoms is too low, by up to about half where that atom is much the lighter. The layer is held still too, so the stretch of a heavy atom's bond to one of its light atoms can be several times too low. The layer's copies are spectators, and whatever the equation names is added to them. Every structure has that same count, which stay whole on the slab but are arranged anew, and its energy is taken against the layer alone, as its own search arranged it, which needn't be the lowest way. What is added can squeeze the spectators into the rest of a small cell, which can cost more than on a wide face at this coverage. Only a metal atom that is added, bare or in a complex, may bond to spectators, and not if one of its ligands is their like. Any other bond to one counts as another species, and so as another step. Whether such a layer would form, or last at a process's temperature, isn't tested here. Each reactant and product is at its lowest found, in a cell of its own with the whole layer.", "the_layer_alone_in_rev-vdW-DF2": {"copies_by_their_bonds": {"I to 3 Mo": 6}}, "search": "The learned potential PET-MAD began 18 scans and 40 guesses with the bonds half made, tried tops in 64 further arrangements of the spectators, and refined the lowest. DFT tried 3 of its lowest paths, and a lower one may exist. Moves between sites, of the spectators too, are taken to be faster than the step.", "known_errors": ["Against 15 barriers of small molecules on Ru, Rh, Ir and NiAl, derived from measurements (three are those of functionals that match molecular beams, one of them RPBE), the mean absolute error was 0.41 eV (46% of the mean size) in rev-vdW-DF2, 0.50 (55%) in r²SCAN+rVV10, 0.35 (39%) in optB88-vdW and 0.16 (18%) in RPBE. On average rev-vdW-DF2 put the 7 from the gas 0.56 eV (77%) too low, the 5 splittings on the surface 0.29 eV (31%) too low and the 3 recombinations 0.28 eV (22%) too high. In rev-vdW-DF2, 29 differences between them of over 0.2 eV (0.87 on average) were 58% off, and 86% had the right sign. So rev-vdW-DF2 missed our pass mark (0.2 eV and 25%, with differences under 50% off and 85% right in sign). RPBE met it. Trends between faces are barely tested. No measured case had a halogen, a precursor or a large ligand, or was on Mo or a silicide.", "That check is of clean faces. Among spectators only two values were checked, water's binding among O on Ru and CO's barrier to burning among O on Rh (with 0.44 of a layer, against the measured 0.5), and the mean absolute error was 0.18 eV (20% of the mean size) in rev-vdW-DF2, 0.33 (37%) in r²SCAN+rVV10, 0.18 (21%) in optB88-vdW and 0.27 (30%) in RPBE. These are too few for a pass.", "A lower arrangement may exist. A fragment that is no step's reactant has seldom had such a start.", "Of 161 random states and tops on covered faces, a search twice as long from another seed found one lower by over 0.1 eV for 29 (18%), by 1.12 eV at most, and only a higher one for 25. It found one for 1 of the 2 that had none.", "In 14 random cases with no spin in the narrower cells, VASP's r²SCAN+rVV10 gave the saddles' heights over their two ends within 0.008 eV of this program's on average (1.0% of their mean size), and 0.04 eV at worst."], "outcome": "The top is a saddle that was converged on DFT's forces, with a negative curvature along its mode. DFT relaxations from its two sides gave the structures before and after it. Those could stop at 0.05 eV/Å, so either may be a shelf and no true minimum.", "top_above_the_reactants_eV": {"covered": {"rev-vdW-DF2": 0.46, "r²SCAN+rVV10": 0.5, "optB88-vdW": 0.53, "RPBE": 0.61, "range": "0.15 eV, 29% of their mean size (0.07 eV without RPBE)"}, "clean": {"rev-vdW-DF2": 0.28, "r²SCAN+rVV10": 0.29, "optB88-vdW": 0.3, "RPBE": 0.37}}, "top_above_the_free_molecule_eV": {"covered": {"rev-vdW-DF2": -0.26, "r²SCAN+rVV10": -0.39, "optB88-vdW": -0.28, "RPBE": 1.04, "range": "1.43 eV, 290% of their mean size (0.13 eV without RPBE)", "signs": "differ, but only by RPBE's"}, "clean": {"rev-vdW-DF2": -0.75, "r²SCAN+rVV10": -0.9, "optB88-vdW": -0.78, "RPBE": 0.24}}, "rise_of_the_top_from_the_clean_face_eV": {"rev-vdW-DF2": 0.49, "r²SCAN+rVV10": 0.51, "optB88-vdW": 0.5, "RPBE": 0.8, "range": "0.31 eV, 54% of their mean size (0.02 eV without RPBE)", "signs": "agree"}, "rates": {"about": "By transition-state theory, at kT/h over the highest in free energy of the top and the two sides, with no tunnelling, diffusion or count of equivalent paths. Where two fragments meet, a constant is per site, and is to be multiplied by both coverages. The adsorbate's atoms vibrate harmonically on a rigid slab, with imaginary modes and those under 50 cm⁻¹ raised to that, which understates the entropy of what is loosely bound. They leave out the layer's own vibrations and the entropy of its arrangements. The products apart have no energy here, so no rise to them is counted.", "°C": [200, 300, 400], "forward": {"rev-vdW-DF2_zero_point_change_to_the_top_eV": -0.18, "rev-vdW-DF2_prefactor_over_the_top_at_300_°C_per_s": "2.9e+12", "log10_rate_constant_per_s": {"rev-vdW-DF2": [9.4, 10.0, 10.4], "r²SCAN+rVV10": [9.0, 9.7, 10.1], "optB88-vdW": [8.7, 9.4, 9.9], "RPBE": [7.9, 8.7, 9.3], "range": [1.5, 1.3, 1.1], "range_without_RPBE": [0.7, 0.6, 0.5]}}, "from_the_gas": {"about": "Of an ideal gas that is trapped at every collision, and then either leaves or takes this step, on 15 sites a nm². It assumes a free way to where the path begins, which may be a ready hole in the layer, so the real chance may be orders of magnitude lower.", "collisions_per_site_and_s_at_10_Pa": [10000.0, 9500.0, 8700.0], "log10_chance_per_collision_if_the_way_in_is_free": {"rev-vdW-DF2": [-0.8, -1.3, -1.6], "r²SCAN+rVV10": [-0.1, -0.3, -0.7], "optB88-vdW": [-0.6, -1.1, -1.5], "RPBE": [-14.4, -12.6, -11.3], "range": [14.3, 12.3, 10.6], "range_without_RPBE": [0.7, 1.0, 0.9]}}}, "in_rev-vdW-DF2": {"apart": {"CH3CH(CH3)OH*": "O to 1 Mo", "H*": "H to 3 Mo"}, "along_the_path": {"before": {"eV_against_the_top_on_the_structures_mesh": -0.45, "parting_O11–H12_Å": 0.99, "bonded": "O to 1 Mo"}, "top": {"eV_against_the_top_on_the_structures_mesh": 0.0, "parting_O11–H12_Å": 1.31, "bonded": "O to 1 Mo; H to 1 Mo"}, "after": {"eV_against_the_top_on_the_structures_mesh": -1.12, "parting_O11–H12_Å": 2.4, "bonded": "O to 1 Mo; H to 3 Mo"}}, "at_the_top": {"bonds_to_the_slab_Å": {"O11–Mo(s)": [2.12], "H12–Mo(s)": [2.07]}, "own_bonds_Å": {"C1–C5": 1.52, "C5–C7": 1.52, "C5–O11": 1.45}, "bader_charge_e": -0.47, "bader_charges_e": {"C1": 0.02, "C5": 0.48, "C7": 0.02, "O11": -1.04}, "work_function_eV": {"the_layer_alone": 4.17, "with_it": 3.89}, "wavenumbers_cm-1": "1346i 82 89 112 142 156 208 237 278 393 428 502 681 816 899 906 916 1084 1116 1147 1221 1298 1313 1341 1358 1420 1426 1434 1449 2893 2937 2942 3001 3008 3022 3034", "to_the_nearest_spectators_Å": ["H3–I(l) 2.91", "H6–I(l) 2.91", "H10–I(l) 3.07"], "structure_Å": "C1 0.00 0.00 3.93; H2 -0.67 -0.03 4.81; H3 -0.37 -0.71 3.18; H4 1.00 -0.32 4.25; C5 0.04 1.40 3.35; H6 -0.99 1.73 3.12; C7 0.69 2.39 4.32; H8 0.13 2.42 5.26; H9 1.72 2.07 4.54; H10 0.72 3.40 3.90; O11 0.80 1.39 2.12; H12 0.85 2.51 1.45; Mo(s) 0.45 1.04 0.06; I(l) -1.41 -3.30 2.32; I(l) -1.78 4.38 2.22; I(l) 2.33 5.50 2.33"}}, "notes": ["In RPBE the reactant lies above the free molecule at this structure, so barriers and rates from that state mean little there."], "doubts": ["The barrier to getting through the layer from the gas has no estimate here, and may be what limits this step."], "run_times": ["a search for a fragment's layers with the learned potential PET-MAD (74 atoms): 528 s on 16 vCPUs (AMD EPYC).", "anneals by molecular dynamics, and relaxations with a learned potential, and not DFT (70 atoms): 91 s on one shared H100.", "relaxations with a learned potential, and not DFT (70 atoms): 1 s on one shared H100.", "rev-vdW-DF2 relaxation of a slab in our DFT code, 4 runs (70 atoms): 46 to 75 s each on 16 vCPUs (AMD EPYC).", "rev-vdW-DF2 single point on a slab in our DFT code, with a search for lower electronic states, 4 runs (70 to 82 atoms): 30 to 597 s each on 16 vCPUs (AMD EPYC).", "a search for a fragment's poses with the learned potential PET-MAD (76 atoms): 435 s on 16 vCPUs (AMD EPYC).", "a search for a step's saddles with the learned potential PET-MAD, 2 runs (76 to 82 atoms): 769 to 920 s each on 16 vCPUs (AMD EPYC, Intel Xeon).", "a search for a fragment's poses among spectators with the learned potential PET-MAD (82 atoms): 242 s on 16 vCPUs (Intel Xeon).", "rev-vdW-DF2 search for a saddle and its ends in our DFT code, with the learned potential PET-MAD choosing the steps (82 atoms): 1,025 s on 16 vCPUs (Intel Xeon).", "r²SCAN+rVV10 single point on a slab in our DFT code, with a search for lower electronic states, 2 runs (70 to 82 atoms): 316 to 539 s each on 16 vCPUs (AMD EPYC, Intel Xeon).", "optB88-vdW single point on a slab in our DFT code, with a search for lower electronic states, 2 runs (70 to 82 atoms): 89 to 159 s each on 16 vCPUs (AMD EPYC, Intel Xeon).", "RPBE single point on a slab in our DFT code, with a search for lower electronic states, 2 runs (70 to 82 atoms): 58 to 72 s each on 16 vCPUs (AMD EPYC).", "rev-vdW-DF2 force constants of an adsorbate by finite differences in our DFT code, 2 runs (82 atoms): 755 to 1,336 s each on 16 vCPUs (Intel Xeon)."]}